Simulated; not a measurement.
{"formula": "BN", "crystal": "cubic BN", "space_group": "F-43m", "property": "how much a point defect lowers the lattice thermal conductivity", "of": {"defect": "As between the atoms", "charge": -1, "unpaired_electrons": 0, "masses_amu": {"As": 74.9}, "1e20_per_cm3_as_percent_of_the_atoms": 0.059}, "series": ["Defects between the atoms in cubic BN, at a charge of −1, as scatterers of heat", "As between the atoms in cubic BN, at each charge, as a scatterer of heat", "As between the atoms in different crystals, at a charge of −1, as a scatterer of heat"], "method": {"programs": "VASP 6.6.1 for the forces, phono3py 4.13 for three-phonon scattering and the Boltzmann equation, FourPhonon 1.3 for four-phonon scattering, and our own scripts for the sum over the three lowest branches, isotope scattering (by Tamura's formula), relaxations, force constants and T-matrix", "steps": ["The defect's spin and starting structure were taken from a separate search of ours in VASP, among several structures. By that search's energies in r²SCAN, set against HSE06's band edges, this is its stable charge for Fermi levels from 3.31 to 5.79 eV above the valence-band top, in a gap of 5.79 eV.", "It was relaxed in r²SCAN in supercells of 64 and 216 sites, and from r²SCAN's structure in HSE06 and in PBEsol in 64, each at that method's own lattice constants, in a uniform background charge. Since one k-point can distort a defect in the small supercell, r²SCAN relaxed it there with 4 symmetric ones, and the force that one alone then leaves was taken out of the other two methods' relaxations. Its distances and stretching constants are given for the large supercell in r²SCAN, and for the small one in the other two.", "In each of those, force constants were calculated for the guest and its first neighbours, and for any far-moved or spin-bearing atoms and their neighbours, by moves of ±0.02 Å, with symmetry used for equivalent atoms. In r²SCAN's small supercell that was done for the nearest 21 atoms, out to about the second neighbours, and every method takes the outer ones' part from there. HSE06 and PBEsol take the change from the small supercell to the large one from r²SCAN. Further out, to about 7 Å, the change in the force constants comes from the defect's strain and the pure crystal's third-order constants.", "Each phonon's rate of scattering is the T-matrix's, which holds to all orders for one defect in an endless crystal (after Mingo and others, 2010). It's averaged over the defect's orientations, multiplied by the concentration, and added to the phonon's other rates. A rate that is given for a frequency is a weighted mean over the phonons within about 12% of it, each scaled to it as the fourth power (or within about 20% and as the square, for the pure crystal's). So near a sharp resonance it can be far from the rate at that very frequency. Mass and bonds interfere, so their separate parts don't add up to the whole. A resonance here is a frequency at which one scattering channel's phase shift rises through an odd multiple of π/2, where that channel scatters as strongly as it can. It may be sharp or very broad, and is counted only if the shift goes on by at least 0.1π before it falls back. The shifts are found with the crystal's spectrum smoothed over about 0.2% of its highest frequency, so a resonance that needs a sharper feature of that spectrum, such as a flat band's edge, isn't counted. In 200 tests on coarser grids of frequencies and wavevectors, 96% gave the same result within 3%. In the others the lowest resonance moved by up to 60%, or was found on only one grid.", "The pure crystal was relaxed in each method, at 0 K and with no thermal expansion. HSE06's was relaxed in r²SCAN with the hybrid's change in the forces and stress added, as found in a supercell of 64 atoms.", "Its harmonic force constants come from moving each atom by ±0.02 Å, in r²SCAN in a supercell of 216 atoms. HSE06's and PBEsol's are those, plus the method's own difference from r²SCAN in 64 atoms. Each supercell has one k-point, away from Γ, and a cutoff of 420 eV. The dipoles' long-range part has VASP's Born charges in PBEsol, and the electronic permittivity in r²SCAN from our DFT code. It's multiplied by 0.97 in HSE06 and 0.83 in PBEsol, as fitted to their distant force constants.", "Its third- and fourth-order constants were fitted to the forces in small, randomly shaken supercells, in r²SCAN and in PBEsol. HSE06 has no fit of its own. It takes r²SCAN's, with the third order multiplied by 1.06, the ratio of the two methods' cubic forces in one shaken supercell.", "The conductivity is the lattice's alone, with three-phonon, four-phonon and natural isotope scattering, and is a mean over directions unless one is named. Relaxation times were summed over a mesh of 29,791 wavevectors, except in the three lowest branches, which our own script summed over 6,000 distinct ones that crowd towards Γ. There the three- and four-phonon rates are interpolated, with the three-phonon ones near Γ calculated on meshes two and four times as fine. For longer waves than were calculated, both are taken to fall as the square of the frequency. What the full solution of the Boltzmann equation adds to the relaxation times' result was taken from a mesh of 9,261 wavevectors, and the tunnelling between branches was added."], "known_error": "This method missed our pass mark against measurements at 300 K. For 11 impurities that give few free carriers, r²SCAN's added thermal resistivity is typically off by a factor of 1.6, either way, where the mark was 1.5. The worst three are off by 2.5 to 3, and the conductivity itself typically by 22%. Of 21 pairs of their samples that differ clearly, 15 are in the right order. A twelfth impurity gave no result. No interstitial is in that check. It's much worse for dopants that give free carriers. For five in Si, 3C-SiC and GaN, the measured added resistivity is typically four times r²SCAN's, and can be far more, probably because the carriers' own scattering is left out. So these values aren't those of a crystal with that many free carriers. The change in the force constants is cut off beyond the nearest atoms, in every method alike. Against r²SCAN's own forces for a frozen sound wave, on ten dopants, that put the bonds' part of the scattering off by about 10% in the middle of the acoustic band, and by a typical factor of 1.5 (2.7 at worst) at the lowest frequencies tested, either way. Against published calculations of 12 defects, r²SCAN's added resistivity is within 40% for nine. For three shallow dopants it's about two to four times smaller than theirs, which we haven't explained."}, "results": {"r²SCAN": {"mean_conductivity_at_300_K_without_free_carriers_W_per_m_K": {"pure": 788, "1e17 per cm³": 783, "1e18 per cm³": 741, "1e19 per cm³": 553, "1e20 per cm³": 242, "1e21 per cm³": 73.6}, "defects_per_cm3_that_lower_it_by": {"a tenth": 1.9e+18, "half": 3.2e+19}, "with_1e20_defects_per_cm3": {"fall_at_300_K_percent": 69, "added_thermal_resistivity_at_300_K_m_K_per_kW": 2.9, "conductivity_at_300_K_with_part_of_the_scattering_W_per_m_K": {"the change of the bonds alone, as if the guest had no mass": 343}, "other_conductivities_W_per_m_K": {"at 200 K": {"pure": 1530, "with_defects": 376}, "at 400 K": {"pure": 588, "with_defects": 213}, "at 600 K": {"pure": 414, "with_defects": 187}, "with boundaries that limit free paths to 20 nm, at 300 K": {"pure": 67.5, "with_defects": 47.9}, "with boundaries that limit free paths to 100 nm, at 300 K": {"pure": 216, "with_defects": 98.0}, "with boundaries that limit free paths to 1000 nm, at 300 K": {"pure": 535, "with_defects": 154}}, "below_which_half_of_the_heat_is_carried_by_relaxation_times_at_300_K": {"frequency_THz": {"pure": 11}, "free_path_nm": {"pure": 270}}, "mean_scattering_rates_of_phonons_at_300_K_per_ns": {"3 THz": {"by_the_defects": 1.2, "by_their_bonds_alone": 0.19, "in_the_pure_crystal": 5.4}, "4 THz": {"by_the_defects": 4.6, "by_their_bonds_alone": 0.67, "in_the_pure_crystal": 9.0}, "6 THz": {"by_the_defects": 52, "by_their_bonds_alone": 5.1, "in_the_pure_crystal": 19}, "8 THz": {"by_the_defects": 500, "by_their_bonds_alone": 55, "in_the_pure_crystal": 27}, "12 THz": {"by_the_defects": 220, "by_their_bonds_alone": 150, "in_the_pure_crystal": 39}, "16 THz": {"by_the_defects": 200, "by_their_bonds_alone": 160, "in_the_pure_crystal": 69}}}, "lowest_resonance": {"frequency_THz": 7.9}, "the_guest's_neighbours": [{"to": "2 B", "distance_Å": 1.84, "stretching_constant_eV_per_Å2": 24.4}, {"to": "2 B", "distance_Å": 1.86, "stretching_constant_eV_per_Å2": 22.4}], "principal_stiffnesses_against_moving_that_atom_alone_eV_per_Å2": {"As": [39.4, 50.1, 52.7]}}, "HSE06": {"mean_conductivity_at_300_K_without_free_carriers_W_per_m_K": {"pure": 879, "1e17 per cm³": 872, "1e18 per cm³": 822, "1e19 per cm³": 604, "1e20 per cm³": 263, "1e21 per cm³": 81.4}, "defects_per_cm3_that_lower_it_by": {"a tenth": 1.7e+18, "half": 2.9e+19}, "with_1e20_defects_per_cm3": {"fall_at_300_K_percent": 70, "added_thermal_resistivity_at_300_K_m_K_per_kW": 2.7, "conductivity_at_300_K_with_part_of_the_scattering_W_per_m_K": {"the change of the bonds alone, as if the guest had no mass": 379}, "other_conductivities_W_per_m_K": {"at 200 K": {"pure": 1720, "with_defects": 414}, "at 400 K": {"pure": 651, "with_defects": 230}, "at 600 K": {"pure": 460, "with_defects": 203}, "with boundaries that limit free paths to 20 nm, at 300 K": {"pure": 69.4, "with_defects": 49.5}, "with boundaries that limit free paths to 100 nm, at 300 K": {"pure": 226, "with_defects": 103}, "with boundaries that limit free paths to 1000 nm, at 300 K": {"pure": 579, "with_defects": 163}}, "below_which_half_of_the_heat_is_carried_by_relaxation_times_at_300_K": {"frequency_THz": {"pure": 11}, "free_path_nm": {"pure": 310}}, "mean_scattering_rates_of_phonons_at_300_K_per_ns": {"3 THz": {"by_the_defects": 1.1, "by_their_bonds_alone": 0.18, "in_the_pure_crystal": 4.7}, "4 THz": {"by_the_defects": 4.5, "by_their_bonds_alone": 0.62, "in_the_pure_crystal": 8.4}, "6 THz": {"by_the_defects": 51, "by_their_bonds_alone": 4.7, "in_the_pure_crystal": 16}, "8 THz": {"by_the_defects": 500, "by_their_bonds_alone": 49, "in_the_pure_crystal": 23}, "12 THz": {"by_the_defects": 220, "by_their_bonds_alone": 150, "in_the_pure_crystal": 35}, "16 THz": {"by_the_defects": 200, "by_their_bonds_alone": 160, "in_the_pure_crystal": 65}}}, "lowest_resonance": {"frequency_THz": 7.9}, "the_guest's_neighbours": [{"to": "2 B", "distance_Å": 1.83, "stretching_constant_eV_per_Å2": 26.3}, {"to": "1 B", "distance_Å": 1.84, "stretching_constant_eV_per_Å2": 24.0}, {"to": "1 B", "distance_Å": 1.85, "stretching_constant_eV_per_Å2": 23.7}], "principal_stiffnesses_against_moving_that_atom_alone_eV_per_Å2": {"As": [39.8, 50.8, 53.6]}}, "PBEsol": {"mean_conductivity_at_300_K_without_free_carriers_W_per_m_K": {"pure": 844, "1e17 per cm³": 837, "1e18 per cm³": 789, "1e19 per cm³": 583, "1e20 per cm³": 253, "1e21 per cm³": 77.6}, "defects_per_cm3_that_lower_it_by": {"a tenth": 1.7e+18, "half": 3e+19}, "with_1e20_defects_per_cm3": {"fall_at_300_K_percent": 70, "added_thermal_resistivity_at_300_K_m_K_per_kW": 2.8, "conductivity_at_300_K_with_part_of_the_scattering_W_per_m_K": {"the change of the bonds alone, as if the guest had no mass": 352}, "other_conductivities_W_per_m_K": {"at 200 K": {"pure": 1640, "with_defects": 393}, "at 400 K": {"pure": 626, "with_defects": 222}, "at 600 K": {"pure": 436, "with_defects": 195}, "with boundaries that limit free paths to 20 nm, at 300 K": {"pure": 69.5, "with_defects": 49.6}, "with boundaries that limit free paths to 100 nm, at 300 K": {"pure": 225, "with_defects": 102}, "with boundaries that limit free paths to 1000 nm, at 300 K": {"pure": 566, "with_defects": 160}}, "below_which_half_of_the_heat_is_carried_by_relaxation_times_at_300_K": {"frequency_THz": {"pure": 11}, "free_path_nm": {"pure": 290}}, "mean_scattering_rates_of_phonons_at_300_K_per_ns": {"3 THz": {"by_the_defects": 1.3, "by_their_bonds_alone": 0.24, "in_the_pure_crystal": 5.2}, "4 THz": {"by_the_defects": 5.3, "by_their_bonds_alone": 0.86, "in_the_pure_crystal": 9.2}, "6 THz": {"by_the_defects": 70, "by_their_bonds_alone": 7.9, "in_the_pure_crystal": 17}, "8 THz": {"by_the_defects": 600, "by_their_bonds_alone": 140, "in_the_pure_crystal": 23}, "12 THz": {"by_the_defects": 210, "by_their_bonds_alone": 160, "in_the_pure_crystal": 37}, "16 THz": {"by_the_defects": 200, "by_their_bonds_alone": 160, "in_the_pure_crystal": 69}}}, "lowest_resonance": {"frequency_THz": 7.6}, "the_guest's_neighbours": [{"to": "2 B", "distance_Å": 1.83, "stretching_constant_eV_per_Å2": 24.8}, {"to": "1 B", "distance_Å": 1.84, "stretching_constant_eV_per_Å2": 22.8}, {"to": "1 B", "distance_Å": 1.86, "stretching_constant_eV_per_Å2": 22.0}], "principal_stiffnesses_against_moving_that_atom_alone_eV_per_Å2": {"As": [36.9, 47.6, 50.4]}}}, "agreement": "At 300 K, 1e20 of these defects per cm³ lower the mean conductivity by 69% in r²SCAN, 70% in HSE06 and 70% in PBEsol. So the methods agree closely on the added resistivity, whose largest value is 1.08 times the smallest. The lowest resonance is at 7.9 THz in r²SCAN, 7.9 THz in HSE06 and 7.6 THz in PBEsol.", "structure": {"host": {"cell_in_Å": {"r²SCAN": {"a": 3.613}, "HSE06": {"a": 3.597}, "PBEsol": {"a": 3.607}}, "sites_in_r²SCAN": [["B", "4a", 0.0, 0.0, 0.0], ["N", "4c", 0.25, 0.25, 0.25]], "starting_structure": "a measured one from the Crystallography Open Database"}, "the_guest's_place_in_r²SCAN_as_fractions_of_the_cell": [0.275, 0.775, 0.748], "nearby_atoms_in_r²SCAN_in_Å_from_the_guest_with_x_along_a_and_y_in_the_plane_of_a_and_b": [["As", 0.0, 0.0, 0.0], ["B", -1.13, 0.98, 1.08], ["B", 0.98, -1.13, 1.08], ["B", 0.92, 0.92, -1.31], ["B", -1.11, -1.11, -1.01], ["N", 1.64, 1.64, 0.66], ["N", 1.78, 1.78, -0.64], ["N", -1.95, 1.77, 0.02], ["N", 1.77, -1.95, 0.02], ["N", -0.15, 1.77, -1.98], ["N", 1.77, -0.15, -1.98], ["N", -0.19, 1.78, 2.0], ["N", 1.78, -0.19, 2.0], ["N", -1.95, -0.1, -1.85], ["N", -0.1, -1.95, -1.85], ["N", -1.95, -0.08, 1.87], ["N", -0.08, -1.95, 1.87], ["N", -1.94, -1.94, 0.0]]}, "notes": {"on all the methods": ["These values are for this defect alone, spread at random, with no clusters or precipitates. The higher concentrations may be far more than the crystal can dissolve.", "A charged defect comes with free carriers or with other defects that balance its charge, and their own scattering is left out, as is any heat that carriers conduct. For a shallow dopant, the free carriers can scatter more than the dopant does.", "The charge's pull on the ions is included only within the supercell. In 16 tests in r²SCAN, carrying it on to 11 Å by Coulomb's law typically raised the added resistivity by about 10% (from −4 to +21%), so it's probably a little low here, unless other charges screen that pull. The rates at the lowest frequencies typically rose by half, and at most nearly threefold, while some others fell. In 56 more tests it moved the lowest resonance by over 10% in about a tenth, and at most by a factor of two.", "Spin–orbit coupling is left out.", "In r²SCAN, the added resistivity at 1e20 per cm³ changes by 2% without the finest mesh of wavevectors, by relaxation times, and by 1.3% if the second neighbours' own force constants come from the strain alone.", "In the small supercell, one k-point leaves a force of up to 0.17 eV/Å in r²SCAN on the structure that was relaxed with several. So the defect feels its periodic images strongly there, and the other methods' differences from r²SCAN are less sure.", "The pure crystal's own force constants and scattering rates were calculated once beforehand, in 86 core-hours, which the runs below leave out.", "VASP prints its BRMIX warning once in a charged cell's first, rough run, since that starts from neutral atoms' density. That one is harmless."]}, "run_times": ["r²SCAN relaxation in VASP (65 atoms): 199 s on 32 vCPUs (Intel Xeon).", "r²SCAN relaxation in VASP, 2 runs (65 to 217 atoms): 29 to 1,258 s each on 16 vCPUs (AMD EPYC).", "r²SCAN force constants in VASP, 6 runs (65 to 217 atoms): 1,045 to 2,450 s each on 16 vCPUs (AMD EPYC, Intel Xeon).", "the change in the force constants, and the supercell's stability, 8 runs: 1 to 3 s each on 4 vCPUs (AMD EPYC).", "the T-matrix, and the Boltzmann equation in phono3py, 3 runs: 288 to 413 s each on 16 vCPUs (AMD EPYC, Intel Xeon).", "the scattering's phase shifts, for any resonances, 3 runs: 80 to 94 s each on 16 vCPUs (AMD EPYC, Intel Xeon).", "HSE06 relaxation in VASP (65 atoms): 170 s on 16 vCPUs (Intel Xeon).", "HSE06 force constants in VASP (65 atoms): 2,510 s on 16 vCPUs (AMD EPYC).", "PBEsol relaxation in VASP (65 atoms): 65 s on 16 vCPUs (Intel Xeon).", "PBEsol force constants in VASP (65 atoms): 393 s on 16 vCPUs (AMD EPYC)."]}